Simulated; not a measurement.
{"formula": "C3H9N9O", "space_group": "P2_1", "property": "refractive index and optical absorption", "method": {"name": "r²SCAN+rVV10 by independent particles, moved to HSE06's gap, without excitons, local fields, phonons or spin–orbit coupling", "program": "dft", "known_error": "In our tests on three crystals of molecules or rare-gas atoms the refractive index was 6 to 9% too high, partly because their relaxed cells are denser than the measured ones."}, "notes": ["Local fields, which are strong in a molecule or a molecular ion, would lower the index most along its bonds, and can halve the birefringence, though they hardly changed a carbonate's.", "The onsets rest on HSE06's gap, which is too narrow in such crystals, and leave out excitons, which lower a real edge and so take back much of that error, or reverse it. In our two tests, that gap lay 0.3 and 0.4 eV above the measured edge of absorption.", "Coordinates of k are in the reciprocal axes of the conventional cell.", "The remaining notes are on the crystal's structure and ground state.", "In a crystal of molecules, the gap in r²SCAN+rVV10 was typically 35 to 45% narrower than by G₀W₀ in our tests."], "structure": {"cell": {"a": 7.231, "b": 4.614, "c": 11.276, "beta": 101.1}, "sites": [["C", "2a", 0.0929, 0, 0.2024], ["C", "2a", 0.2326, 0.4948, 0.9091], ["C", "2a", 0.2724, 0.6168, 0.5705], ["H", "2a", 0.0336, 0.3322, 0.0858], ["H", "2a", 0.1166, 0.3334, 0.4543], ["H", "2a", 0.1127, 0.2068, 0.7748], ["H", "2a", 0.1925, 0.6971, 0.3342], ["H", "2a", 0.265, 0.3294, 0.1722], ["H", "2a", 0.3492, -0.0273, 0.3125], ["H", "2a", 0.3595, 0.3127, 0.4636], ["H", "2a", 0.412, 0.2093, 0.8449], ["H", "2a", 0.485, 0.933, 0.0382], ["O", "2a", 0.2151, 0.6983, 0.9774], ["N", "2a", 0.0812, 0.3793, 0.8275], ["N", "2a", 0.1345, 0.2427, 0.1501], ["N", "2a", 0.1329, 0.7655, 0.6047], ["N", "2a", 0.2189, 0.9334, 0.6958], ["N", "2a", 0.221, 0.8707, 0.2842], ["N", "2a", 0.2465, 0.4328, 0.4743], ["N", "2a", 0.4003, 0.8906, 0.7159], ["N", "2a", 0.3958, 0.3555, 0.9095], ["N", "2a", 0.4399, 0.6892, 0.6378]], "relaxed_in": "r²SCAN+rVV10", "starting_structure": "a calculated one from the Materials Cloud three-dimensional crystals database, as copied in the data set Massive Atomic Diversity"}, "values": {"refractive_index_at_long_wavelengths": 1.71, "electronic_permittivity": 2.92, "refractive_index_at_589_nm": 1.73, "refractive_index_at_589_nm_by_polarisation": {"at 17° from c": 1.66, "along b": 1.69, "at 28° from a": 1.84}, "birefringence_at_long_wavelengths": 0.174, "birefringence_at_589_nm": 0.188, "abbe_number": 38, "onset_of_direct_absorption_at_1_per_μm_eV": 5.0, "onset_above_band_gap_eV": 0.06, "onset_of_direct_absorption_at_10_per_μm_eV": 5.45, "direct_absorption_at_589_nm_per_μm": 0, "efficiency_of_an_ideal_solar_cell_0.5_μm_thick_by_direct_absorption_percent": 0.0}, "ground_state": {"method": "r²SCAN+rVV10", "program": "dft", "energy_above_hull_meV_per_atom": 94, "magnetic_order": "none"}, "notes_on_the_results": {"notes": ["Every transition is moved up by 0.91 eV, which makes the least direct gap 4.98 eV, as in HSE06. The band gap in HSE06 is 4.94 eV, and without phonons nothing is absorbed between the two.", "The transition across r²SCAN+rVV10's least direct gap, at a point near k = (0, 0.44, 0.5), is weak: its Kane energy 2|p|²/m is 0.05 eV, as a mean over polarisations. That is summed over the 2 transitions within about 0.03 eV of the lowest. The first transition at that point whose mean Kane energy is 1 eV or more lies 0.74 eV higher.", "Some polarisation reaches 1 per μm at 4.98 eV, and at 5.59 eV all of them do, a spread of 0.61 eV. The first polarisation lies at 20° from a and the last along b, 90° apart.", "Up to 12 eV, the mean ε₂, smoothed by 0.1 eV, has peaks of 1.7 at 5.6 eV, 4.6 at 7.1 eV and 2.8 at 8.7 eV."]}, "run_times": {"this_property": ["HSE06 single point with band energies (44 atoms, 18 k-points, bands at 8 k-points): 35 s on 16 vCPUs (AMD EPYC).", "r²SCAN+rVV10 single point with independent-particle optics (44 atoms, 48 k-points, 24-point k-mesh for the optics, 169 bands, k·p interpolation between the k-points): 38 s on 16 vCPUs (AMD EPYC).", "r²SCAN+rVV10 single point with independent-particle optics (44 atoms, 48 k-points, 1 k-point for the optics, 64 empty bands): 28 s on 16 vCPUs (AMD EPYC).", "Together these used 27 vCPU-minutes."]}}